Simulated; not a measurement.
{"property": "capture of carriers at a defect's level", "host": "α-quartz SiO₂", "formula": "SiO2", "space_group": "P3_221", "defect": "S on a site of O next to Sn on a site of Si", "symbol": "S_O–Sn_Si", "level": "(+3/+2)", "method": "Every value is calculated by DFT, and not measured, in our plane-wave PAW DFT code. Each is under its method's name: the screened hybrid HSE06; DD-r²SCAN, which is r²SCAN with a share of 1/ε∞ = 0.417 of unscreened exact exchange; the middle-range hybrid HISS; or plain r²SCAN, whose gap is too narrow. The cell has 144 sites, on r²SCAN's lattice, with one mean-value k-point and smooth cutoffs centred on 510 eV (HSE06 and HISS) and 540 eV (DD-r²SCAN and r²SCAN). Each charge's start came from a search of many sites, shapes and spins in r²SCAN and HSE06, on an earlier build. HSE06 relaxed those starts. To find two states that a downhill path joins, one charge's structure is then given the other charge and relaxed. Each method relaxed both states at those spins, and followed each along the line through the minima, with closed shells kept unpolarised. Lower electronic states were searched for at both minima's structures, and not at the other points. The points take a looser SCF tolerance than the default, which moved a test's energy by under 0.2 meV. Where the carrier leaves its orbital on the defect, the difference of the two curves is extended as a straight line. Levels have Kumagai and Oba's correction (Phys. Rev. B 89, 195205), and count from that method's own band edges. The ions beyond the cell are added, as a second vibration that a point charge displaces, to the relaxation energies, Huang–Rhys factors, light, barriers and cross-sections. Cross-sections follow Alkauskas, Yan and Van de Walle (Phys. Rev. B 90, 075202), on each method's anharmonic curves. All take HSE06's electron–phonon coupling with the bands within 26 meV of the edge, uncorrected for the cell's charge, and a point charge's Sommerfeld factor at HSE06's harmonic mean mass. That analysis is by our own code. There is no spin–orbit coupling, dispersion term, vibrational entropy or narrowing of the gap by vibrations.", "lab_check": {"result": "This kind missed most of the marks that were set before it was compared with measurements. Only its levels passed. The figures are HSE06's, mostly for Si, Ge and GaN, and no gate oxide or silicon nitride was checked.", "levels": "Passed in HSE06 and DD-r²SCAN, and missed in the other two. 55 of 57 were found, and missed by 0.13 eV on average (10% of the gap), and by up to 0.67. DD-r²SCAN's missed by 0.13, HISS's by 0.18 and r²SCAN's by 0.28. Differences within a host missed by 0.14 eV, which is 90% of their mean size, though those over 0.2 eV had the right sign in 93% of pairs. The only three in oxides (Ga₂O₃ and ZnO) were all about 0.4 eV too shallow (34 to 71% of their depth). HSE06's gaps of GaN and AlN are 8% too narrow, and the other hybrids' 5 to 16% too wide. Oxides' gaps may be further off.", "relaxation_energies": "Missed. 20 were too large by 0.17 eV on average (53% of the measured mean), as an offset and not a factor, and the other hybrids' were larger still. In GaN about 0.07 eV of that comes from how the measured ones are defined. Changes within a host were good to 28%, and those over 0.1 eV had the right sign in 96% of pairs. Ten phonon energies were 37% too low, largely as they leave out the ions beyond the cell.", "light": "Missed. All 16 energies were too low, by 0.45 eV on average (17%; DD-r²SCAN's missed by 12% and HISS's by 11%) and by up to 1.3 in ZnO, though changes over 0.2 eV within a host all had the right sign. Ten widths in GaN were within 11% on average, but their order was unreliable.", "cross_sections": "Missed badly. 30 of 44 got a value. The 16 that release under three times their relaxation energy were off by a median factor of 10, and by up to 10⁵. The other 14 were off by a median factor of about 6,000, and by up to 10¹⁰ or more, nearly all too low, as were all 7 at attractive centres.", "barriers": "Missed. The cross-sections' own had a value for only 11, which missed by 0.02 eV on average, or as much as their size. Of the 16 classical barriers on the curves, 8 were under 0.1 eV, and the rest were 0.12 to 2.3 eV. So a high barrier or a small cross-section here doesn't show that the real capture is slow."}, "known_error": "A random sample, of 69 levels of 25 defects, was repeated in HSE06 in a cell about twice as large, at one k-point. In gaps over 2 eV the levels moved by 0.3% of the gap on average, the relaxation energies by 1.5% of their mean and the barriers by 5% of theirs. In narrower gaps those were 1.3%, 7% and 27%, the last mostly in a few cases. Cross-sections typically moved under twofold, but at worst by over 10⁵ (in Ge). By the later, fuller set of those repeats, about one in nine distances between the minima, and one in seven Huang–Rhys factors, moved by 10% or more. Searching 26 crossings in all coordinates changed their barriers by about 20% of their mean, and lowered 5 by over 0.1 eV. In a small cell, VASP's HSE06 repeated 172 sums of the two relaxation energies to 0.3% of their mean in the wider gaps, and to 0.5% in the narrower. In one more it ended in another electronic state, and was 55% higher. A barrier that rests on an extended curve is rough. Searching 61 defects again, with three times the random moves, found a lower state at 7 of their 183 stable charges (4%).", "definitions": "Q is the mass-weighted distance along the straight line from the higher charge's minimum (x = 0) to the lower's (x = 1). A charge's relaxation energy is its energy at the other's structure above its own minimum. Its phonon energy is from the cell's curvature along Q about that minimum, and its Huang–Rhys factor counts the phonons in its relaxation. A barrier on the curves is the least classical energy at which the two states meet, with the carrier at its band's edge. Tunnelling or a crossing off the line can make a real activation energy far lower, and a repulsive centre's field adds to it. Marcus's is (released − λ)²/4λ, for the mean relaxation energy λ, where the two are within twofold. A capture is inverted if it releases more than the final charge's relaxation energy. Light's energies are vertical ones, between the level and that band's edge. They're given where they lie in the gap and both charges keep the carrier on the defect, and don't show that it glows. A width is at half height, for a Gaussian. It takes one vibration along the line for all those in the cell, and so is narrower than they would give wherever soft and stiff ones both take part. A cross-section is for direct capture by many phonons alone, into one final structure, and is the coefficient over √(3kT/m), with the density-of-states mass. It leaves out capture through excited or hydrogen-like states, other vibrations, Auger capture and light, so a real one can be far larger. The carrier is taken to be in its band, though many oxides trap holes by themselves. A host's atom between the sites, with an empty site beside it, has sometimes just swung aside by about 1 Å, with its bonds whole. A small v is a vacancy.", "notes_with_values_in_HSE06_unless_they_name_another_method": ["Some of these results are doubtful; see the notes after them."], "band_gap_eV": {"HSE06": 7.82, "DD-r²SCAN": 10.58, "HISS": 8.97, "r²SCAN": 6.61}, "level_above_valence_band_eV": {"HSE06": 0.16, "DD-r²SCAN": 1.78, "HISS": 0.78, "r²SCAN": -0.58}, "distance_between_the_minima_u½Å": {"HSE06": 3.96, "DD-r²SCAN": 4.08, "HISS": 4.15, "r²SCAN": 3.8}, "longest_move_of_an_atom_Å": {"HSE06": 0.33, "DD-r²SCAN": 0.3, "HISS": 0.31, "r²SCAN": 0.32}, "part_of_each_relaxation_energy_from_ions_beyond_the_cell_eV": 0.33, "states": [{"charge": 3, "net_spin_μB": 1, "structure_in_HSE06": "One O lies between the sites, with 2 Si at 1.66 to 1.74 Å and 1 Sn at 2.44 Å. One O lies between the sites, with 1 S at 1.64 Å, 1 Si at 1.76 Å and 1 Sn at 2.26 Å. One S lies 0.66 Å from a 2-fold site of O, with 1 O at 1.64 Å and 1 Si at 2.32 Å. One Sn lies between the sites, with 6 O at 1.89 to 2.44 Å. A 4-fold site of Si is empty, 3.05 Å from the O, 1.42 Å from the O and 1.68 Å from the S. A 2-fold site of O is empty, 1.21 Å from the O, 3.37 Å from the O and 4.51 Å from the S. A 2-fold site of O is empty, 1.58 Å from the O, 1.06 Å from the O and 2.44 Å from the S.", "relaxation_is_a_rough_one_from_an_extended_curve_in": "r²SCAN", "relaxation_energy_eV": {"HSE06": 1.14, "DD-r²SCAN": 1.3, "HISS": 1.27, "r²SCAN": 0.93}, "phonon_energy_meV": {"HSE06": 22, "DD-r²SCAN": 23, "HISS": 22, "r²SCAN": 21}, "Huang_Rhys_factor": {"HSE06": 39.0, "DD-r²SCAN": 45.0, "HISS": 45.0, "r²SCAN": 31.0}}, {"charge": 2, "net_spin_μB": 0, "structure_in_HSE06": "One S lies 0.65 Å from a 2-fold site of O, with 1 O at 1.76 Å and 1 Si at 2.19 Å. One Sn lies between the sites, with 5 O at 1.89 to 2.23 Å. A 4-fold site of Si is empty, 1.66 Å from the S and 1.54 Å from the Sn. Those two atoms are 3.15 Å apart.", "relaxation_energy_eV": {"HSE06": 1.27, "DD-r²SCAN": 1.39, "HISS": 1.37, "r²SCAN": 1.14}, "phonon_energy_meV": {"HSE06": 22, "DD-r²SCAN": 23, "HISS": 23, "r²SCAN": 22}, "Huang_Rhys_factor": {"HSE06": 44.0, "DD-r²SCAN": 48.0, "HISS": 48.0, "r²SCAN": 40.0}}], "electron_capture": {"reaction": "S_O–Sn_Si(+3) + e⁻ → S_O–Sn_Si(+2)", "centre": "attractive", "energy_released_eV": {"HSE06": 7.66, "DD-r²SCAN": 8.8, "HISS": 8.19, "r²SCAN": 7.19}, "barrier_rests_on_an_extended_curve_in": "r²SCAN", "barrier_on_the_curves_eV": {"HSE06": "over 2.5", "DD-r²SCAN": "over 2.5", "HISS": "over 2.5", "r²SCAN": "over 2.5"}, "Marcus's_barrier_eV": {"HSE06": "over 2.5", "DD-r²SCAN": "over 2.5", "HISS": "over 2.5", "r²SCAN": "over 2.5"}, "emitted_light_eV": {"HSE06": 6.4, "DD-r²SCAN": 7.41, "HISS": 6.82, "r²SCAN": 6.05}, "its_width_at_0_K_eV": {"HSE06": 0.59, "DD-r²SCAN": 0.61, "HISS": 0.6, "r²SCAN": 0.58}, "absorbed_light_that_frees_the_carrier_eV": {"DD-r²SCAN": 10.09}, "doubts_on_the_cross_section": "In HSE06 the capture releases over three times its relaxation energy, where one vibration gives far too little, and other routes usually take over. An attractive centre often captures much faster through its hydrogen-like states.", "direct_multiphonon_cross_section_at_300_K_cm²": {"HSE06": "under 1e-24", "DD-r²SCAN": "under 1e-24", "HISS": "under 1e-24", "r²SCAN": "under 1e-24"}, "in_HSE06": {"coupling_eV_per_u½Å": 0.003, "coupling_taken_at": "S_O–Sn_Si(+2)", "Sommerfeld_factor_at_300_K": 76.0}}, "hole_capture": {"reaction": "S_O–Sn_Si(+2) + h⁺ → S_O–Sn_Si(+3)", "centre": "repulsive", "energy_released_eV": {"HSE06": 0.16, "DD-r²SCAN": 1.78, "HISS": 0.78, "r²SCAN": -0.58}, "barrier_on_the_curves_eV": {"DD-r²SCAN": 0.05, "HISS": 0.05}, "Marcus's_barrier_eV": {"HSE06": 0.23, "DD-r²SCAN": 0.04, "HISS": 0.05, "r²SCAN": 0.63}, "emitted_light_eV": {"DD-r²SCAN": 0.49}, "absorbed_light_that_frees_the_carrier_eV": {"HSE06": 1.43, "DD-r²SCAN": 3.18, "HISS": 2.15, "r²SCAN": 0.56}, "doubts_on_the_cross_section": "A point charge overstates the repulsion of so heavy or weakly screened a carrier.", "direct_multiphonon_cross_section_at_300_K_cm²": {"HSE06": "under 1e-24", "DD-r²SCAN": "under 1e-24", "HISS": "under 1e-24", "r²SCAN": "under 1e-24"}, "in_HSE06": {"coupling_eV_per_u½Å": 0.0041, "coupling_taken_at": "S_O–Sn_Si(+3)", "Sommerfeld_factor_at_300_K": 9.7e-17}}, "agreement_between_methods": {"the_level_lies": {"in the gap's lower half": "HSE06, DD-r²SCAN and HISS", "outside the gap": "r²SCAN"}, "the_lower_barrier_on_the_curves_is": {"the hole's": "HSE06, DD-r²SCAN, HISS and r²SCAN"}, "the_electron's_capture_is": {"inverted": "HSE06, DD-r²SCAN, HISS and r²SCAN"}, "the_hole's_capture_is": {"not inverted": "HSE06, HISS and r²SCAN", "inverted": "DD-r²SCAN"}, "range_of_λ_among_the_hybrids_as_percent_of_its_mean": 11}, "atoms_in_HSE06": {"orbital_that_takes_the_carrier": "By Löwdin's projections at x = 0.5 and one k-point, which can make like atoms differ, it has 74% on S1 (mostly p) and 6% on O3 (mostly p), and 1% on the half of the atoms that is furthest from the defect.", "bonds_and_near_distances_that_change_most_Å_from_+3_to_+2": ["O1–Sn1 2.439 → 2.752", "O2–Sn1 2.260 → 2.090", "Si3–S1 2.325 → 2.189", "O2–S1 1.644 → 1.761", "Si1–O1 1.735 → 1.671", "O6–Sn1 2.106 → 2.153"], "columns": "atom | place at x = 0, in Å from the defect's middle | move to x = 1, in Å | moments at x = 0 and 1, in μB | Bader charges likewise", "nearest_atoms": ["S1 | 1.78 -1.21 0.66 | 0.03 -0.01 -0.05 | 0.70 0.00 | 0.59 -0.10", "Sn1 | -0.63 -0.61 -1.40 | 0.09 -0.08 -0.03 | 0.02 0.00 | 2.60 2.59", "O1 | -0.82 1.42 -0.06 | 0.00 0.20 0.11 | 0.00 0.00 | -1.62 -1.66", "O2 | 0.20 -0.76 0.70 | -0.06 0.09 -0.15 | 0.08 0.00 | -1.37 -1.33", "Si1 | -1.64 2.84 -0.61 | -0.03 0.07 0.04 | 0.00 0.00 | 3.34 3.35", "Si2 | -0.25 0.80 1.37 | 0.00 0.01 -0.02 | 0.01 0.00 | 3.32 3.33", "O3 | 1.25 -0.39 -1.82 | -0.04 -0.02 -0.32 | 0.07 0.00 | -1.42 -1.45", "O4 | -2.19 3.74 0.56 | -0.09 0.15 -0.06 | 0.00 0.00 | -1.67 -1.67", "O5 | -0.63 -2.50 -1.26 | -0.04 -0.07 -0.05 | 0.00 0.00 | -1.42 -1.44", "O6 | -1.27 0.64 -2.96 | 0.03 0.05 0.04 | 0.00 0.00 | -1.58 -1.60", "Si3 | 2.11 -3.42 1.30 | -0.05 0.13 -0.02 | 0.02 0.00 | 3.24 3.23", "O7 | -3.19 6.25 0.28 | -0.02 0.18 0.13 | 0.00 0.00 | -1.67 -1.68"]}, "curves_in_HSE06": {"columns": "x | Q in u½Å | the cell's energy in eV above its own minimum, of S_O–Sn_Si(+3) | of S_O–Sn_Si(+2). Brackets mark a point that the curve leaves out, as one charge's electrons are changing their state there or before it, and a dash one that wasn't obtained.", "points": ["-1.48 | -5.88 | 2.637 | 6.516", "-1.13 | -4.49 | 1.430 | 4.622", "-0.78 | -3.07 | 0.625 | 3.090", "-0.40 | -1.59 | 0.156 | 1.869", "0.00 | 0.00 | 0.000 | 0.934", "0.25 | 0.99 | 0.055 | 0.522", "0.50 | 1.98 | 0.215 | 0.232", "0.75 | 2.97 | 0.469 | 0.058", "1.00 | 3.96 | 0.811 | 0.000", "1.39 | 5.50 | (1.473) | 0.144", "1.79 | 7.08 | (2.174) | 0.612", "2.18 | 8.63 | – | 1.416", "2.58 | 10.20 | – | 2.617"]}, "host_crystal": {"primitive_cell_Å": ["4.9192 0.0000 0.0000", "-2.4596 4.2602 0.0000", "0.0000 0.0000 5.4160"], "supercell_matrix": [[-2, 1, 0], [-2, -3, 0], [2, 1, 2]], "nearest_image_Å": 13, "means_over_directions_in_r²SCAN": {"optical_permittivity": 2.4, "static_permittivity": 4.5, "mean_longitudinal_optical_phonon_meV": 124}, "masses_of_one_band_and_valley_in_HSE06": {"electron": {"density_of_states": 0.49, "harmonic_mean": 0.49}, "hole": {"density_of_states": 4.2, "harmonic_mean": 3.0}}}, "notes_on_the_results": {"notes_with_values_in_HSE06_unless_they_name_another_method": ["This S_O–Sn_Si(+3) lies 1.17 eV above the lowest that was found at that charge, and so is metastable. The level between the two charges' lowest states is at 1.33 eV from the valence band's edge.", "In S_O–Sn_Si(+3), Sn has left its site.", "In S_O–Sn_Si(+2), Sn has left its site.", "S_O–Sn_Si(+2) is never the lowest charge (a negative U), by at least 0.24 eV: +3 and +1 are equal at 1.09 eV from the valence band's edge.", "In HSE06, DD-r²SCAN, HISS and r²SCAN the charge correction of S_O–Sn_Si(+3) is large or fits poorly, so the level is less sure.", "In r²SCAN the level lies outside the gap, so one of the two charges would give up its carrier to a band.", "A level that involves a strongly relaxed state can depend on the cell. "]}, "run_times": ["HSE06 relaxation and search for lower electronic states in our DFT code, 4 runs (144 atoms): 18 to 27 s each on one H100.", "HSE06 in our DFT code: both charges' relaxations, the points of both curves, and the searches for lower electronic states (144 atoms): 124 s on one H100.", "HSE06 relaxation of the perfect supercell, and band edges in the primitive cell, in our DFT code (144 atoms): 15 s on one H200.", "HSE06 electron–phonon couplings with the band edges in our DFT code (144 atoms): 112 s on one H100.", "DD-r²SCAN in our DFT code: both charges' relaxations, the points of both curves, and the searches for lower electronic states (144 atoms): 211 s on one H100.", "DD-r²SCAN relaxation of the perfect supercell, and band edges in the primitive cell, in our DFT code (144 atoms): 14 s on one H200.", "HISS in our DFT code: both charges' relaxations, the points of both curves, and the searches for lower electronic states (144 atoms): 174 s on one H100.", "HISS relaxation of the perfect supercell, and band edges in the primitive cell, in our DFT code (144 atoms): 24 s on one H200.", "r²SCAN in our DFT code: both charges' relaxations, the points of both curves, and the searches for lower electronic states (144 atoms): 662 s on 32 vCPUs (AMD EPYC 9755).", "r²SCAN relaxation of the perfect supercell, and band edges in the primitive cell, in our DFT code (144 atoms): 10 s on 32 vCPUs (AMD EPYC)."]}